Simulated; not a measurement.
{"material": "amorphous SiO₂/largely crystalline HfO₂ with an oxide layer of 50% Sn and 50% Ti, at 10.9×10¹⁴ cations/cm²", "family": "thinner and thicker dipole layers between amorphous silica and largely crystalline hafnia", "design": {"dopant": "Ti", "codopant": "Sn", "share": 50, "cations": 12}, "added_cations_1e14_per_cm2": {"Sn": 5.44, "Ti": 5.44}, "method": "Learned potentials made this structure. NEP89 quenched the two films, and PET-MAD relaxed them, and then, with every mass set to 25 u, melted the middle of the stack at 5000 K, held it at 3200 K for 4.5 ps, cooled it to 1400 K in 9 ps and then to 100 K, and relaxed it. r²SCAN at 500 eV (PAW, Γ point, dipole correction) then relaxed it for up to 12 steps, towards 0.12 eV/Å. Atoms tagged 0 stayed where the potentials put them, and those tagged 2 moved as one body. The undoped stacks' and crystalline oxides' values were calculated beforehand in the DFT code, with the same PAW files. A threshold shift is the vacuum step of a blank, which is the same stack with a layer of HfO₂, less this stack's. The blank's layer has as many cations as this one. What HSE06 adds to the blank is taken from a blank with eight. No cell was tested for whether bonds still join the silica to the hafnia.", "check_against_measurements": "At this dose the method failed its check. With La, Al and Y, mean shifts from the blank were 0.37 V off, where predicting no shift gives 0.29, though the three came out in the measured order. From the stack with no layer, which wasn't the check's zero, they were 0.20 V off. The measured values were interpolated or scaled from other doses, and the other elements and quantities are unchecked at this one. No measured shift was compared for Sn. Measured with Ti alone, in other stacks: about +0.25 V for 1 nm of its oxide (Maeng et al., Applied Physics Letters 96, 082905, 2010).", "limits": "There is no silicon channel, gate metal or fixed charge, and the layer was put at the interface by hand. The potentials have no explicit long-range electrostatics. PET-MAD's energies favour large dipoles more than r²SCAN's do, so it probably exaggerates differences between layers. The slab's free faces can set its gap. The melt's height is fixed by an assumed volume for each oxide, which the added thickness mostly repeats.", "note": "This is one small glass. Its step scatters from glass to glass by 0.6 to 1.2 V, depending on the layer, so only the mean of many is a prediction. A state's shares are as the DFT code divides it among the atoms, and another division would give other shares.", "zero_of_the_shifts": "The blank only adds HfO₂ to HfO₂, which should shift nothing, yet its vacuum step lies 0.41 ± 0.05 V from that of the stack with no layer, for an unknown cause. So the zero of these shifts is unsure by about that much, and those from the blank were mostly more negative than the measured ones. This layer's mean shift is negative from the blank and positive from the stack with no layer, so the calculation doesn't show which way it moves a threshold.", "threshold_shift_of_all_cells_V": {"mean": -0.137, "standard_error": 0.065, "cells": 120, "mean_from_the_stack_with_no_layer": 0.294}, "r2SCAN": {"vacuum_step_hafnia_less_silica_eV": -1.71, "slab_gap_eV": 3.131, "highest_filled_state_shares": {"O": 0.95, "Si": 0.03, "Hf": 0.01, "Sn": 0.0, "Ti": 0.01}, "lowest_empty_state_shares": {"O": 0.34, "Si": 0.01, "Hf": 0.02, "Sn": 0.15, "Ti": 0.48}, "threshold_shift_V": 0.301, "largest_force_left_eV_per_angstrom": 0.09, "dopants": {"Sn": {"effective_coordination_number": 4.86, "oxygen_bond_angstrom": 2.022, "share_of_its_oxygens_on_Si": 0.32, "share_of_its_oxygens_on_Hf": 0.52}, "Ti": {"effective_coordination_number": 4.44, "oxygen_bond_angstrom": 1.894, "share_of_its_oxygens_on_Si": 0.32, "share_of_its_oxygens_on_Hf": 0.5}}, "Si_O_Si_bridges": 39, "oxygens_on_one_Si": 19, "O_O_bonds": 0}, "structure_from_the_learned_potentials": {"cell_angstrom": [10.5, 10.5, 31.0], "elements": "O O Si O O O O O O O Si O O O Si Si O O Si Si O O Si Si O O Si O Si Si O Si Si Si Si Si O Si Si O Si O Si O O O O O Si O O O O O O Si O O O O O O O Si O O Si O O O O O Hf O O Hf O O O O O Hf Hf Hf O Hf O O O O Hf O O O Hf O O Hf Hf O O O O O O O Hf O O O Hf Hf Hf O O O O O O O O Hf O O O Hf Hf Hf O Hf O Hf O O Hf O O O O Hf Hf Hf O O O Sn O O Ti Sn O O O Sn O O O O Sn O O O Ti Ti O Ti O Ti Ti O O Sn O O O Sn O O O O", "tags": "010111010010110100001001011111000111000000000101000011110111110111111000211212212211112222212211112211211212211121122121221121121222211211221221111111111111111111111111111111111111", "positions_angstrom": [[8.918, 8.432, 8.646], [3.762, 2.844, 13.858], [9.775, 1.052, 7.412], [7.761, 10.042, 10.432], [9.718, 8.402, 11.245], [5.529, 0.677, 11.313], [4.837, 8.443, 8.244], [2.417, 8.498, 14.737], [6.283, 1.078, 8.86], [0.777, 1.049, 6.825], [6.45, 6.869, 14.056], [5.702, 6.305, 5.815], [0.983, 10.151, 10.679], [4.98, 6.678, 10.246], [7.134, 6.383, 6.688], [2.57, 1.874, 13.375], [3.78, 4.45, 5.56], [2.109, 9.531, 5.7], [1.842, 8.138, 6.541], [5.511, 2.351, 8.214], [0.432, 9.678, 13.299], [2.535, 3.349, 7.514], [4.111, 5.93, 6.211], [7.974, 3.79, 10.681], [6.579, 3.515, 7.991], [1.819, 7.972, 11.914], [0.517, 1.126, 10.234], [10.416, 4.228, 14.177], [0.621, 9.04, 11.805], [8.485, 8.598, 10.212], [4.159, 5.885, 7.835], [8.142, 3.76, 7.713], [2.794, 3.078, 9.083], [7.061, 2.31, 14.778], [2.117, 4.544, 11.682], [9.003, 2.224, 17.211], [8.94, 2.442, 7.113], [2.239, 0.499, 6.398], [9.228, 8.556, 7.055], [8.087, 7.658, 6.286], [5.133, 6.892, 8.678], [8.111, 5.044, 6.688], [3.501, 2.99, 6.25], [4.367, 2.756, 9.283], [4.866, 2.257, 6.74], [10.218, 1.761, 11.502], [2.849, 6.98, 5.892], [6.738, 4.829, 10.826], [3.508, 9.333, 8.573], [3.264, 0.193, 7.679], [6.653, 6.576, 8.23], [2.259, 8.384, 8.11], [7.487, 7.411, 10.709], [3.174, 5.465, 12.516], [8.531, 2.161, 14.005], [4.112, 10.411, 11.524], [0.204, 7.961, 6.598], [2.487, 4.322, 10.112], [7.518, 2.249, 10.8], [5.882, 6.555, 12.617], [10.237, 9.026, 15.933], [1.021, 1.557, 14.058], [8.663, 4.085, 9.224], [6.816, 0.856, 10.377], [3.645, 9.746, 10.122], [4.942, 4.092, 17.018], [6.321, 6.358, 11.086], [1.776, 1.923, 9.599], [6.266, 0.91, 14.608], [9.102, 10.183, 6.803], [2.8, 1.732, 5.467], [9.939, 0.973, 9.032], [10.337, 8.012, 25.106], [5.086, 10.269, 21.908], [0.48, 2.668, 20.334], [6.836, 2.764, 25.108], [1.533, 4.942, 21.928], [1.589, 4.057, 25.48], [3.336, 1.288, 23.719], [1.559, 8.007, 21.041], [10.335, 9.263, 23.522], [3.337, 2.762, 25.106], [6.204, 3.031, 18.369], [10.225, 4.137, 21.395], [4.866, 6.994, 18.093], [4.243, 4.291, 15.062], [8.587, 1.618, 25.533], [3.336, 6.539, 23.721], [6.838, 6.538, 23.72], [8.585, 9.307, 25.48], [8.587, 5.426, 24.008], [2.559, 3.376, 16.124], [10.338, 6.541, 23.717], [1.586, 1.616, 25.531], [10.391, 9.211, 21.331], [6.996, 7.377, 20.008], [0.023, 6.943, 13.907], [0.112, 9.534, 17.879], [3.337, 8.013, 25.108], [5.086, 1.616, 25.532], [1.598, 10.494, 21.86], [1.719, 4.961, 18.024], [10.336, 1.29, 23.72], [3.173, 5.957, 20.181], [8.719, 7.956, 21.786], [5.087, 6.866, 25.532], [5.223, 6.223, 19.834], [6.836, 9.262, 23.524], [10.336, 4.013, 23.526], [1.5, 8.104, 18.159], [6.721, 9.095, 21.323], [8.46, 1.161, 20.116], [6.838, 8.011, 25.107], [7.188, 10.196, 19.779], [2.33, 1.802, 18.578], [5.082, 4.057, 25.481], [8.583, 4.059, 25.482], [4.44, 9.326, 12.691], [6.837, 1.289, 23.721], [6.494, 2.238, 20.277], [8.589, 6.866, 25.533], [5.086, 0.176, 24.008], [3.169, 10.124, 19.655], [2.943, 2.297, 21.216], [3.336, 4.013, 23.523], [3.33, 4.213, 21.384], [6.961, 3.834, 21.38], [1.585, 0.177, 24.005], [5.181, 5.018, 21.834], [5.086, 5.427, 24.008], [5.086, 9.307, 25.481], [8.585, 0.178, 24.008], [6.836, 4.012, 23.525], [6.769, 4.801, 19.577], [3.369, 9.156, 21.401], [1.585, 9.307, 25.479], [10.49, 0.134, 19.824], [8.647, 0.005, 21.861], [3.337, 9.261, 23.523], [10.337, 2.762, 25.108], [3.481, 0.18, 17.8], [1.586, 5.427, 24.008], [1.585, 6.866, 25.533], [8.67, 2.737, 21.509], [1.678, 10.402, 16.863], [4.871, 10.055, 14.479], [8.337, 2.717, 18.646], [6.171, 3.614, 14.526], [9.823, 5.432, 12.995], [5.843, 7.756, 16.613], [10.252, 5.67, 19.996], [7.793, 7.613, 16.866], [10.29, 5.924, 16.484], [9.284, 7.328, 15.537], [10.22, 3.128, 16.679], [4.884, 7.876, 21.084], [0.715, 5.423, 11.837], [1.74, 3.139, 12.432], [3.172, 3.541, 17.989], [6.288, 8.438, 14.594], [4.87, 1.594, 17.87], [7.529, 2.434, 16.417], [1.386, 9.932, 14.868], [0.889, 4.548, 16.165], [3.02, 0.975, 12.063], [1.721, 1.36, 20.322], [4.399, 3.898, 19.535], [8.706, 6.887, 20.353], [10.146, 2.491, 13.179], [2.406, 5.558, 15.065], [3.071, 0.522, 14.591], [1.456, 6.59, 19.366], [8.476, 5.293, 21.782], [5.45, 6.213, 15.193], [8.908, 4.121, 11.977], [2.105, 6.879, 13.552], [8.04, 6.453, 14.115], [4.712, 9.47, 16.49], [9.719, 8.216, 19.495], [9.331, 0.682, 17.555]]}, "structure_after_r2SCAN": {"cell_angstrom": [10.5, 10.5, 31.0], "elements": "O O Si O O O O O O O Si O O O Si Si O O Si Si O O Si Si O O Si O Si Si O Si Si Si Si Si O Si Si O Si O Si O O O O O Si O O O O O O Si O O O O O O O Si O O Si O O O O O Hf O O Hf O O O O O Hf Hf Hf O Hf O O O O Hf O O O Hf O O Hf Hf O O O O O O O Hf O O O Hf Hf Hf O O O O O O O O Hf O O O Hf Hf Hf O Hf O Hf O O Hf O O O O Hf Hf Hf O O O Sn O O Ti Sn O O O Sn O O O O Sn O O O Ti Ti O Ti O Ti Ti O O Sn O O O Sn O O O O", "tags": "010111010010110100001001011111000111000000000101000011110111110111111000211212212211112222212211112211211212211121122121221121121222211211221221111111111111111111111111111111111111", "positions_angstrom": [[8.918, 8.432, 8.646], [4.005, 2.86, 13.701], [9.775, 1.052, 7.412], [7.767, 10.016, 10.431], [9.753, 8.414, 11.244], [5.579, 0.701, 11.319], [4.837, 8.443, 8.244], [2.623, 8.537, 14.62], [6.283, 1.078, 8.86], [0.777, 1.049, 6.825], [6.648, 6.903, 13.965], [5.702, 6.305, 5.815], [1.021, 10.131, 10.596], [5.012, 6.679, 10.25], [7.134, 6.383, 6.688], [2.769, 1.883, 13.348], [3.78, 4.45, 5.56], [2.109, 9.531, 5.7], [1.842, 8.138, 6.541], [5.511, 2.351, 8.214], [0.581, 9.701, 13.224], [2.535, 3.349, 7.514], [4.111, 5.93, 6.211], [7.995, 3.779, 10.678], [6.579, 3.515, 7.991], [1.892, 7.966, 11.797], [0.55, 1.113, 10.199], [10.564, 4.259, 14.076], [0.689, 9.034, 11.737], [8.511, 8.582, 10.211], [4.159, 5.885, 7.835], [8.142, 3.76, 7.713], [2.794, 3.078, 9.083], [7.284, 2.319, 14.678], [2.214, 4.555, 11.651], [9.272, 2.297, 17.094], [8.94, 2.442, 7.113], [2.239, 0.499, 6.398], [9.228, 8.556, 7.055], [8.087, 7.658, 6.286], [5.133, 6.892, 8.678], [8.111, 5.044, 6.688], [3.501, 2.99, 6.25], [4.367, 2.756, 9.283], [4.866, 2.257, 6.74], [10.335, 1.782, 11.492], [2.849, 6.98, 5.892], [6.721, 4.773, 10.803], [3.508, 9.333, 8.573], [3.264, 0.193, 7.679], [6.653, 6.576, 8.23], [2.259, 8.384, 8.11], [7.552, 7.357, 10.692], [3.289, 5.477, 12.459], [8.749, 2.141, 13.93], [4.182, 10.396, 11.492], [0.204, 7.961, 6.598], [2.52, 4.338, 10.078], [7.596, 2.222, 10.803], [5.983, 6.515, 12.594], [10.416, 9.076, 15.818], [1.236, 1.548, 14.062], [8.663, 4.085, 9.224], [6.856, 0.852, 10.362], [3.682, 9.744, 10.11], [5.201, 4.149, 16.837], [6.366, 6.32, 11.048], [1.802, 1.916, 9.585], [6.484, 0.926, 14.512], [9.102, 10.183, 6.803], [2.8, 1.732, 5.467], [9.939, 0.973, 9.032], [10.672, 7.997, 24.892], [5.419, 10.292, 21.687], [0.776, 2.655, 20.116], [7.171, 2.749, 24.894], [1.857, 4.925, 21.715], [1.924, 4.042, 25.266], [3.671, 1.274, 23.504], [1.892, 8.011, 20.837], [10.67, 9.248, 23.308], [3.671, 2.748, 24.892], [6.477, 3.069, 18.186], [10.55, 4.128, 21.175], [5.124, 7.082, 17.976], [4.483, 4.326, 14.887], [8.922, 1.603, 25.318], [3.671, 6.524, 23.506], [7.172, 6.524, 23.506], [8.92, 9.292, 25.266], [8.922, 5.411, 23.793], [2.829, 3.402, 15.941], [10.672, 6.526, 23.502], [1.92, 1.601, 25.316], [10.718, 9.199, 21.148], [7.314, 7.396, 19.848], [0.187, 6.971, 13.797], [0.362, 9.524, 17.759], [3.672, 7.998, 24.893], [5.421, 1.602, 25.318], [1.929, 10.486, 21.664], [2.016, 4.97, 17.856], [10.671, 1.275, 23.506], [3.488, 5.947, 19.983], [9.076, 7.922, 21.62], [5.422, 6.852, 25.318], [5.533, 6.253, 19.678], [7.17, 9.247, 23.31], [10.67, 3.999, 23.312], [1.784, 8.114, 17.96], [7.056, 9.126, 21.112], [8.808, 1.167, 19.849], [7.173, 7.996, 24.893], [7.513, 10.203, 19.554], [2.578, 1.833, 18.373], [5.417, 4.042, 25.267], [8.918, 4.044, 25.268], [4.554, 9.291, 12.632], [7.172, 1.274, 23.506], [6.803, 2.236, 20.059], [8.924, 6.851, 25.318], [5.421, 0.161, 23.793], [3.464, 10.152, 19.44], [3.244, 2.285, 21.022], [3.671, 3.998, 23.308], [3.65, 4.194, 21.182], [7.288, 3.819, 21.167], [1.92, 0.162, 23.791], [5.5, 5.009, 21.63], [5.421, 5.412, 23.794], [5.421, 9.292, 25.266], [8.92, 0.163, 23.793], [7.171, 3.997, 23.31], [7.042, 4.82, 19.385], [3.698, 9.185, 21.19], [1.919, 9.292, 25.264], [10.848, 0.113, 19.655], [8.961, -0.008, 21.626], [3.672, 9.246, 23.309], [10.672, 2.748, 24.894], [3.721, 0.226, 17.588], [1.92, 5.412, 23.794], [1.92, 6.851, 25.318], [8.992, 2.732, 21.278], [1.876, 10.427, 16.733], [5.093, 10.076, 14.359], [8.637, 2.866, 18.5], [6.42, 3.638, 14.409], [9.922, 5.446, 12.91], [6.102, 7.814, 16.499], [10.584, 5.682, 19.802], [8.039, 7.634, 16.75], [10.54, 5.96, 16.383], [9.514, 7.345, 15.431], [10.493, 3.131, 16.498], [5.198, 7.893, 20.918], [0.812, 5.418, 11.763], [1.888, 3.152, 12.432], [3.47, 3.542, 17.801], [6.527, 8.482, 14.462], [5.101, 1.648, 17.661], [7.775, 2.438, 16.308], [1.572, 9.97, 14.767], [1.169, 4.603, 16.033], [3.075, 0.932, 12.04], [2.029, 1.353, 20.115], [4.694, 3.872, 19.353], [9.024, 6.877, 20.183], [10.372, 2.489, 13.167], [2.572, 5.604, 14.964], [3.32, 0.566, 14.562], [1.785, 6.608, 19.173], [8.798, 5.276, 21.572], [5.673, 6.27, 15.133], [8.953, 4.178, 11.931], [2.248, 6.932, 13.454], [8.232, 6.478, 14.017], [4.955, 9.493, 16.35], [10.009, 8.226, 19.315], [9.551, 0.765, 17.588]]}, "run_times": ["melt and quench of 2 cells with the learned potential PET-MAD, 64 runs (180 atoms): 2,502 to 6,397 s each on 4 vCPUs (AMD EPYC, Intel Xeon).", "r²SCAN relaxation, 127 runs (180 atoms): 124 to 801 s each on 16 vCPUs (AMD EPYC, Intel Xeon).", "HSE06 single point, 4 runs (180 atoms): 538 to 1,555 s each on 16 vCPUs (AMD EPYC, Intel Xeon)."]}